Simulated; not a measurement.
{"material": "amorphous Sn₇₄Ga₂₆ oxide", "family": "amorphous oxide semiconductors", "design": {"base": "Sn", "second": "Ga", "second_percent": 26, "third": null, "third_percent": 0, "fourth": null, "fourth_percent": 0}, "nominal_atomic_percent": {"Ga": 9.06, "O": 65.16, "Sn": 25.78}, "method": "One cell of this glass, which learned potentials quenched from the melt and DFT then relaxed. One cell's values scatter about the glass's. Springs kept the hot anions from pairing. So fast a quench leaves more disorder than a real glass has, and the composition may really crystallise or unmix. VASP then calculated the cells in r²SCAN+rVV10 at one k-point, without spin. A cell counts as relaxed if no force is over 0.15 eV/Å. A learned potential proposes how the ions follow a strain or a field, and directions in which it slides are pinned. That can leave one cell's modulus a fifth too high. The moduli are Voigt's averages, an upper bound. Neighbours are counted within 1.32 times the cation's usual distance to its three nearest anions, and their means are over the cations. The mean bond length averages each kind of bond's median. The formation energy is from the elements' crystals and molecules, whose runs had their own cutoff and k-meshes, with no correction. The electrons' responses are plain r²SCAN's. ε∞ is from our DFT code, by perturbation theory on a 3×3×3 mesh, with the cells as VASP had relaxed them. The ions' part of κ is VASP's, with Born charges from a finite field at one k-point. The spectrum is VASP's, of independent electrons on a 3×3×3 mesh, with the empty bands raised by HSE06's shift. Tauc's line is fitted where α is 30,000 to 200,000 per cm, and no gap is given where it ends well below the cells' lowest transitions. The index is at 633 nm, from our DFT code's ε∞, with that spectrum's dispersion.", "check_against_measurements": {"summary": "Against measurements on dense films and bulk glasses of oxides and oxynitrides, this method's mean error, and its root-mean-square error in a change, were: density 1% low and 5% (45 cases); Young's modulus 18% low and 21% (29 cases); index 1% high and 3% (34 cases); dielectric constant κ 3% low and 37% (76 cases); Tauc gap 13% low and 23% (31 cases, and 1 with no value). Over amorphous materials of all sorts, they were 1% high and 2% for 50 bond lengths, and 1% high and 13% for 53 coordination numbers. No formation energy or thermal conductivity was compared. Those cases had ε∞ from VASP's finite field at one k-point, so the index and κ with our DFT code's ε∞ haven't been compared with measurements.", "properties": {"density": {"bar": "met", "least_change_taken_as_resolved": "12%"}, "Young's modulus": {"bar": "missed, with an error in a change of 21% (23% among films), against a bar of 11% and 64% for predicting no change", "least_change_taken_as_resolved": "26%"}, "refractive index": {"bar": "missed, with an error in a change of 4.1% among films, against a bar of 3.5% and 19% for predicting no change", "least_change_taken_as_resolved": "7%"}, "dielectric constant κ": {"bar": "missed, with an error in a change of 37% (45% among films), against a bar of 15% and 90% for predicting no change", "least_change_taken_as_resolved": "57%"}, "mean bond length": {"bar": "missed, with an error in a change of 2.7% among films, against a bar of 2% and 22% for predicting no change", "least_change_taken_as_resolved": "4%"}, "mean coordination number": {"bar": "missed, with an error in a change of 13% (15% among films), against a bar of 10% and 69% for predicting no change", "least_change_taken_as_resolved": "17%"}}}, "atoms_in_the_cell": {"Ga": 10, "O": 67, "Sn": 26}, "density_g_per_cm3": 6.189, "youngs_modulus_gpa": 128.333, "mean_coordination": 5.528, "mean_bond_length_angstrom": 2.032, "formation_energy_ev_per_atom": -1.799, "static_dielectric_constant": 12.119, "refractive_index": 2.073, "bulk_modulus_gpa": 112.915, "shear_modulus_gpa": 48.961, "electronic_dielectric_constant": 4.102, "hse06_gap_between_levels_at_gamma_ev": 2.479, "failures": [], "structure_from_the_learned_potential": {"cubic_cell_side_angstrom": 10.948, "positions_angstrom": {"Ga": [[7.992, 4.51, 5.83], [2.883, 10.02, 1.444], [5.118, 6.105, 2.887], [0.567, 8.388, 1.584], [4.752, 1.24, 5.583], [8.507, 9.546, 2.589], [6.906, 7.546, 4.727], [0.236, 0.451, 3.196], [9.352, 1.792, 7.13], [1.638, 3.312, 3.188]], "O": [[4.21, 2.88, 0.425], [3.193, 2.444, 3.339], [5.768, 1.78, 4.134], [4.343, 2.85, 8.617], [8.96, 10.158, 8.183], [5.827, 0.783, 7.058], [9.617, 7.989, 6.825], [6.918, 6.001, 3.316], [9.929, 5.417, 9.596], [2.739, 0.788, 0.662], [7.053, 9.086, 1.407], [1.237, 9.914, 2.7], [3.562, 10.562, 8.793], [0.242, 9.298, 5.181], [5.856, 3.921, 2.104], [8.619, 8.173, 9.888], [4.532, 9.354, 0.734], [9.457, 3.634, 6.818], [3.702, 5.455, 3.83], [10.474, 3.183, 0.026], [9.402, 0.261, 3.111], [1.402, 0.613, 4.667], [8.052, 3.522, 4.185], [9.849, 9.174, 1.246], [1.832, 8.895, 7.236], [2.598, 7.72, 1.97], [6.747, 8.83, 6.312], [3.99, 10.413, 5.743], [6.93, 5.692, 0.559], [3.428, 2.238, 6.222], [4.406, 5.903, 1.117], [0.226, 7.32, 3.124], [2.835, 7.894, 4.816], [8.479, 1.086, 5.744], [1.343, 5.891, 7.849], [0.734, 6.97, 0.331], [9.53, 5.658, 5.381], [6.251, 9.292, 8.964], [1.627, 9.421, 0.233], [5.414, 7.947, 3.662], [7.221, 6.539, 8.542], [4.662, 5.284, 9.339], [0.645, 1.988, 2.242], [8.536, 8.194, 3.969], [1.308, 4.856, 2.225], [3.687, 10.325, 3.13], [0.815, 3.398, 4.881], [6.594, 3.908, 7.124], [8.371, 1.851, 8.688], [0.225, 9.471, 9.081], [1.083, 6.258, 5.34], [8.014, 0.115, 10.852], [5.67, 0.573, 1.592], [2.065, 4.852, 10.437], [3.134, 7.522, 9.478], [8.216, 2.537, 1.768], [6.823, 6.085, 5.908], [7.119, 10.442, 3.675], [6.974, 3.324, 10.141], [0.079, 0.855, 7.105], [3.704, 5.246, 6.913], [5.683, 0.932, 9.801], [10.354, 0.756, 10.659], [9.318, 5.504, 1.359], [1.244, 3.416, 7.484], [4.505, 7.716, 7.199], [1.976, 2.256, 9.568]], "Sn": [[5.09, 9.723, 7.331], [6.189, 10.216, 10.811], [5.589, 5.792, 7.525], [2.621, 7.036, 6.71], [2.05, 6.439, 3.472], [7.889, 8.418, 7.928], [4.798, 2.214, 2.313], [2.353, 9.777, 4.6], [5.539, 9.692, 2.677], [10.189, 7.498, 4.867], [0.139, 4.796, 6.461], [1.543, 1.962, 6.138], [3.761, 1.423, 9.92], [0.085, 5.083, 0.338], [2.777, 4.299, 8.556], [8.336, 6.231, 10.298], [7.84, 4.508, 2.354], [6.371, 2.313, 8.364], [10.713, 9.723, 7.122], [8.633, 2.096, 10.763], [5.438, 4.441, 0.067], [2.178, 9.197, 9.264], [0.977, 1.789, 0.257], [2.798, 6.65, 0.235], [9.59, 9.894, 10.277], [7.838, 1.426, 3.934]]}}, "structure_relaxed_by_dft": {"cubic_cell_side_angstrom": 10.922, "positions_angstrom": {"Ga": [[7.961, 4.496, 5.82], [2.868, 9.994, 1.452], [5.112, 6.077, 2.886], [0.561, 8.363, 1.581], [4.741, 1.255, 5.568], [8.482, 9.519, 2.582], [6.887, 7.533, 4.711], [0.231, 0.448, 3.201], [9.335, 1.775, 7.12], [1.635, 3.309, 3.189]], "O": [[4.2, 2.879, 0.432], [3.189, 2.423, 3.355], [5.768, 1.796, 4.127], [4.344, 2.856, 8.616], [8.926, 10.148, 8.143], [5.831, 0.786, 7.038], [9.61, 7.957, 6.82], [6.925, 6.003, 3.303], [9.918, 5.4, 9.544], [2.739, 0.795, 0.68], [7.029, 9.046, 1.405], [1.232, 9.886, 2.7], [3.56, 10.542, 8.768], [0.225, 9.289, 5.152], [5.849, 3.922, 2.108], [8.601, 8.146, 9.864], [4.51, 9.319, 0.722], [9.426, 3.623, 6.815], [3.687, 5.414, 3.823], [10.448, 3.171, 0.019], [9.37, 0.265, 3.076], [1.396, 0.62, 4.671], [8.048, 3.509, 4.181], [9.819, 9.145, 1.244], [1.831, 8.901, 7.193], [2.59, 7.711, 1.962], [6.735, 8.813, 6.287], [3.978, 10.4, 5.737], [6.916, 5.693, 0.547], [3.422, 2.249, 6.245], [4.396, 5.895, 1.113], [0.214, 7.284, 3.111], [2.824, 7.87, 4.799], [8.507, 1.052, 5.707], [1.332, 5.902, 7.841], [0.735, 6.956, 0.308], [9.493, 5.648, 5.368], [6.237, 9.257, 8.941], [1.609, 9.416, 0.219], [5.378, 7.922, 3.656], [7.214, 6.512, 8.499], [4.655, 5.292, 9.314], [0.641, 1.986, 2.24], [8.521, 8.181, 3.964], [1.311, 4.846, 2.206], [3.682, 10.313, 3.139], [0.792, 3.397, 4.879], [6.573, 3.892, 7.112], [8.358, 1.846, 8.683], [0.212, 9.432, 9.045], [1.076, 6.235, 5.331], [7.992, 0.108, 10.831], [5.655, 0.571, 1.585], [2.073, 4.831, 10.409], [3.121, 7.515, 9.436], [8.192, 2.522, 1.772], [6.783, 6.063, 5.881], [7.086, 10.412, 3.683], [6.961, 3.32, 10.13], [0.097, 0.854, 7.109], [3.688, 5.233, 6.885], [5.673, 0.92, 9.781], [10.338, 0.741, 10.644], [9.307, 5.468, 1.349], [1.231, 3.423, 7.482], [4.493, 7.705, 7.179], [1.963, 2.219, 9.527]], "Sn": [[5.088, 9.705, 7.308], [6.173, 10.172, 10.787], [5.568, 5.781, 7.5], [2.611, 7.026, 6.695], [2.044, 6.417, 3.459], [7.877, 8.397, 7.901], [4.788, 2.212, 2.311], [2.35, 9.758, 4.603], [5.518, 9.665, 2.671], [10.168, 7.479, 4.856], [0.121, 4.8, 6.469], [1.54, 1.975, 6.133], [3.755, 1.417, 9.907], [0.093, 5.069, 0.319], [2.776, 4.289, 8.535], [8.319, 6.201, 10.249], [7.836, 4.498, 2.358], [6.362, 2.303, 8.354], [10.679, 9.711, 7.091], [8.614, 2.085, 10.748], [5.426, 4.44, 0.065], [2.165, 9.193, 9.231], [0.98, 1.78, 0.258], [2.798, 6.644, 0.222], [9.57, 9.863, 10.256], [7.826, 1.419, 3.914]]}}, "run_times": ["r²SCAN response to a field in our DFT code, 4 runs (98 to 103 atoms): 25 to 29 s each on one H100."]}